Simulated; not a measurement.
{"formula": "CaSi(PO4)2", "space_group": "C2/m", "property": "orbital make-up of the electronic states", "method": {"name": "r²SCAN, with Löwdin's projections of the states", "program": "our DFT code", "known_error": "In our tests on 61 crystals, our DFT code and VASP agreed within 0.05 eV on a centre and 1 point on a share nine times in ten, but another choice of orbitals often changes a share by 10 to 60% of itself, and typically moves a centre by 0.1 eV, or by 0.3 for an early metal's d and 0.7 for a metal's p."}, "notes": ["Our DFT code projects the states on free atoms' orbitals, made orthogonal by Löwdin's method, and our own script averages over energy, so counts and shares are approximate.", "A shell's centre is the mean energy of the middle 80% of its filled states, over all its element's atoms, and its marks are the means around their 10% and 90% points. Its count includes its share of the bonds, so a formally empty shell has one too.", "What a shell has below the lowest energy that is counted, as in the 2s bands of N, O and F, is left out, so its count can be short.", "Energies are from the valence-band top, and states are counted down to −12 eV. A shell may have gaps between its marks, so its centre is a mean and needn't be a level. Weight in a distant band can pull a mark far out, and the centre too.", "The shares of the highest filled and the lowest empty state are means over any states that are degenerate with them. Those within 0.3 eV can differ, since a flatter band nearby can outweigh that state.", "The empty d shell of Ca is projected on for the shares, and not for the counts.", "The d shell of Ca is wide enough to take in part of the neighbours' states, so its weight in the filled states can be too high.", "The remaining notes are on the crystal's structure and ground state.", "The gap in r²SCAN is typically 20 to 30% too narrow, by our tests."], "caution": "Some of these results are doubtful; see the notes after them.", "values": {"filled_shells": {"Si 3p": {"electrons_per_atom": 1.0, "centre_eV": -7.38, "lower_mark_eV": -9.3, "upper_mark_eV": -3.8}, "P 3p": {"electrons_per_atom": 1.1, "centre_eV": -5.66, "lower_mark_eV": -8.5, "upper_mark_eV": -2.6}, "O 2p": {"electrons_per_atom": 5.1, "centre_eV": -3.24, "lower_mark_eV": -7.7, "upper_mark_eV": -0.8}}, "shares_within_0.3_eV_of_the_valence_band_top_percent": {"O 2p": 98, "the rest": 1}, "shares_within_0.3_eV_of_the_conduction_band_bottom_percent": {"Ca 3d": 12, "O 2p": 4, "P 3p": 1, "the rest": 83}, "shares_of_the_highest_filled_state_percent": {"O 2p": 98, "the rest": 1}, "shares_of_the_lowest_empty_state_percent": {"Ca 3d": 8, "O 2p": 3, "the rest": 89}}, "structure": {"cell": {"a": 7.652, "b": 4.995, "c": 6.903, "beta": 93.08}, "sites": [["Ca", "2a", 0, 0, 0], ["Si", "2c", 0, 0, 0.5], ["P", "4i", 0.3628, 0, 0.7119], ["O", "4i", 0.2223, 0, 0.5475], ["O", "4i", 0.3015, 0, 0.9148], ["O", "8j", 0.0217, 0.2465, 0.313]], "relaxed_in": "r²SCAN", "starting_structure": "a calculated one from the Open Quantum Materials Database"}, "ground_state": {"method": "r²SCAN", "program": "our DFT code", "energy_above_hull_meV_per_atom": 17, "magnetic_order": "none"}, "notes_on_the_results": {"notes": ["The rest of the states lies in shells that aren't named, such as most elements' outer s, or in no orbital, as between the atoms. At the conduction-band bottom it is so large that the named shells are a poor description. Most metals' empty p shells aren't projected on, so their neighbours' counts and shares take in part of that weight."]}, "run_times": {"this_property": ["Our DFT code, r²SCAN single point with density of states, 2 runs (12 atoms, 144 k-points, 1,352-point k-mesh for the density of states): 17 s each on 16 vCPUs (AMD EPYC).", "Of these, the runs added for the analysis of the shells (methods run: r²SCAN) used 4.5 vCPU-minutes.", "Of these, the runs added for the analysis of the band edges (methods run: r²SCAN) used 4.5 vCPU-minutes.", "A calculation may also rest on runs that weren't added for it."]}}